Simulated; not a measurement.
{"formula": "Mg3WN4", "space_group": "Pmn2_1", "property": "point defect", "of": {"defect": "Al on Mg's site", "site": ["Mg", "4b", 0.2477, 0.3312, 0.4994]}, "method": {"name": "HSE06 supercell at one k-point, with the atoms held where r²SCAN left them after a search in PBEsol, and corrected for its size", "program": "VASP 6.6.1, with our DFT code for the band gap and the permittivities, and pydefect 0.10.1 for the correction", "known_error": "Twenty donors' levels were 0.13 eV from measured ones on average, but the eight deeper than 0.1 eV were 0.3 off and the worst 1.2."}, "notes": ["Only the nearest neighbours are listed, so longer bonds may be left out.", "The remaining notes are on the crystal's structure and ground state.", "The gap in r²SCAN is typically 20 to 30% too narrow, by our tests."], "caution": "Some of these results are doubtful; see the notes after them.", "structure": {"cell": {"a": 6.734, "b": 5.821, "c": 5.243}, "sites": [["Mg", "2a", 0, 0.1622, 0], ["Mg", "4b", 0.2477, 0.3312, 0.4994], ["W", "2a", 0, 0.8295, 0.4911], ["N", "2a", 0, 0.1361, 0.5978], ["N", "2a", 0, 0.8271, 0.1378], ["N", "4b", 0.2308, 0.6772, 0.5986]], "relaxed_in": "r²SCAN", "starting_structure": "a calculated one from the Open Quantum Materials Database"}, "values": {"host_band_gap_eV": 4.83, "stable_charges": [1, 0, -1], "further_charges_may_be_stable": true, "transition_levels": [{"charges": "+1/0", "above_valence_band_eV": 4.13, "below_conduction_band_eV": 0.69}, {"charges": "0/-1", "above_valence_band_eV": 4.78, "below_conduction_band_eV": 0.04}]}, "ground_state": {"method": "r²SCAN", "program": "our DFT code", "energy_above_hull_meV_per_atom": 0, "magnetic_order": "none"}, "notes_on_the_results": {"notes": ["Charges from +1 to −3 were calculated, in a supercell of 64 atoms whose images lie 10.3 Å apart. There, at one mean-value k-point, away from Γ, VASP relaxed 20 defect structures with PBEsol, and then, with r²SCAN, the best at each charge that the defect held. A relaxation stops, often at its first step in the second functional, once it is predicted to gain under 4 meV more in the first or 8 meV in the second, and that gain is counted. One that runs out of steps may have up to 50 meV left. The size correction (after Kumagai and Oba) uses a static permittivity of 8.0 to 9.9 by axis. Of two sites it is on the one that is lowest at a charge of +1, by 0.13 eV in PBEsol. Its other charges were started only there, and on another site its levels may differ.", "VASP then ran HSE06 on four of the defect's structures and on the perfect cell, with the atoms held. Those are the states that were stable in r²SCAN or might become so, and the hybrid hasn't tested any other charge. The valence-band top is the perfect cell's highest level, moved by r²SCAN's step from its k-point to the true top, and the gap of 4.8 eV is HSE06's by our DFT code. These values leave out spin–orbit coupling, which narrows the ground state's gap by 0.06 eV.", "As the Fermi level rises through the gap, the defect's charge goes from +1 to 0, then −1. (+1/0) lies 4.13 eV above the valence-band top and 0.69 eV below the conduction-band bottom. (0/−1) lies 4.78 eV above the valence-band top and 0.04 eV below the conduction-band bottom.", "Counting from the valence-band top, the study from r²SCAN's energies, in the same gap, has (+1/0) at 3.74 eV. That study's energy at a charge of 0 isn't plain r²SCAN's, whose self-interaction tends to spread a carrier. The trapped electron's energy is taken from its orbital, as calculated in the same structure without that carrier.", "At a charge of +1, it has 4 N at 1.92 Å, where Mg had 4 N at 2.06 to 2.11 Å. At a charge of 0, with one unpaired electron and 76% of the atoms' spin on one W, it has 4 N at 1.86 to 1.95 Å, where Mg had 4 N at 2.06 to 2.11 Å. At a charge of −1, it has 4 N at 1.86 to 1.95 Å, where Mg had 4 N at 2.06 to 2.11 Å.", "With self-interaction taken out, the study in r²SCAN traps an electron 1.09 eV from the conduction-band bottom, at a charge of 0. Methods can differ by half an eV or more on such a carrier, even on one structure.", "At a charge of −1 the extra electrons spread widely from each of the search's usual starting structures that settled in PBEsol, whose conduction band lies too low. So four distorted starting structures were relaxed again at a k-point where that band lies 0.16 eV higher. The lowest structure that kept those electrons localised was relaxed in r²SCAN at the usual k-point, and kept them there too.", "No starting structure put a second electron into the first one's distortion, so a state with two may lie lower than any here, which would deepen its level or add one.", "The level (0/−1) lies so near the conduction-band bottom that the charge −1 may not be stable. In the study in r²SCAN, the last electron at a charge of −1 is bound hardly more deeply, if at all, than one that traps itself in the perfect crystal, which gains 0.37 eV with its self-interaction avoided. So it may belong or pass to the host, and that charge may not be stable. HSE06 often makes so wide a gap too narrow, by a few tenths of an eV or, in the widest, by over 2 eV, so levels may lie further from one edge or both than is given, and one just inside the true gap may be missed."]}, "run_times": {"this_property": ["Our DFT code, r²SCAN single point (16 atoms, 48 k-points): 9 s on 4 vCPUs (Intel Xeon 6975P-C).", "Our DFT code, HSE06 single point with band energies (16 atoms, 36 k-points, bands at 8 k-points): 68 s on 16 vCPUs (AMD EPYC).", "Our DFT code, r²SCAN single point with band energies (16 atoms, 108 k-points, bands at 4 k-points): 16 s on 4 vCPUs (Intel Xeon 6975P-C).", "Our DFT code, r²SCAN DFPT Γ-point phonons, permittivity and Born charges with their ground state (16 atoms, 48 k-points, further k-points of its own for the field's response): 95 s on 4 vCPUs (Intel Xeon Platinum 8488C).", "pydefect, finite-size charge corrections, 35 runs: 2 to 4 s each on 4 vCPUs, summing to 1.7 min.", "Its runs, timed or not, include those on the perfect crystal, and the semilocal search for the defect's structures."]}}